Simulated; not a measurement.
{"material": "amorphous Ge₀.₇Hf₀.₃O₂ on GaN", "family": "amorphous insulators on GaN and silicon carbide", "design": {"channel": "GaN", "host": "Ge", "guest": "Hf", "share": 0.3, "nitrogen": 0}, "what": "one cell of amorphous Ge₀.₇Hf₀.₃O₂", "formula": "Hf11Ge26O74", "method": "Quenched from the melt with the learned potential PET-MAD, which also gave the vibrations, and relaxed with its cell in r²SCAN (our DFT code). The gap with vibrations is from one snapshot, so its difference from the gap at rest is noisy. A gap is at Γ. It passes over one filled level for every 20 anions, and up to as many empty ones that are spread over fewer than ten atoms. The optical permittivity is from r²SCAN in VASP.", "check_against_measurements": {"summary": "Barriers for holes were compared with 18 photoemission values from three groups, mostly of simple oxides on GaN. A change of insulator within one group's values was 0.63 eV off, against 1.03 eV for predicting no change, but among the metal oxides alone it was hardly better than predicting no change. Barriers for electrons failed the same check (1.6 eV off, no better than no change), and oxynitrides, the interface's own dipole and the other properties are unchecked.", "properties": {"barrier for holes": {"bar": "missed, with an error in a change of 0.63 eV, where 0.5 was allowed and predicting no change gives 1.03", "least_change_taken_as_resolved": "0.65 eV"}}, "failed": {"barrier for electrons": "an error in a change of 1.63 eV, against a bar of 0.50 and 1.60 for predicting no change"}}, "known_limit": "Against 12 measured cases on GaN and SiC, ten of this method's conduction edges were within about 0.8 eV, as often high as low. MgO's was about 3 eV too low, and that of an oxide of Al and Ti 1.5 eV too high. So a change in the barrier for electrons between insulators was no better than predicting none.", "caveats": ["By our own rule, a cell is partly crystallised if its cations' strongest Bragg peak is over half a perfect crystal's. Glassy ones have 0.15 to 0.4 of it, and some lie between.", "The hybrid's gaps of these glasses can miss those of real films by about 2 eV either way. Silica's is 9.9 eV against a measured 8.9 (Afanas'ev and Stesmans, 2000), and MgO's barriers on GaN are 2.3 eV for holes and 0.1 for electrons, against a measured 1.2 and 2.8 (Supardan and colleagues, 2019)."], "quench_ps": 14.4, "partly_crystallised": false, "density_g_cm3": 4.884, "optical_permittivity_zz": 2.923, "gap_ev": {"r2scan": 4.022, "hse06": 5.17, "dielectric_dependent_pbe0": 6.872, "dielectric_dependent_pbe0_with_vibrations": 6.545}, "cations": {"Ge": {"anions_around": 4.231, "median_bond_angstrom": 1.755}, "Hf": {"anions_around": 6.182, "median_bond_angstrom": 2.092}}, "largest_force_left_ev_angstrom": 0.038, "structure_from_learned_potential": {"lattice_angstrom": [[12.123, 0.0, 0.0], [0.0, 12.123, 0.0], [0.0, 0.0, 12.123]], "sites_fractional": [["Ge", 0.6102, 0.6202, 0.9484], ["O", 0.6116, 0.9675, 0.6283], ["O", 0.6379, 0.7274, 0.2788], ["Hf", 0.2508, 0.3339, 0.4656], ["Hf", 0.5926, 0.6794, 0.4557], ["Hf", 0.155, 0.7903, 0.6115], ["Hf", 0.3922, 0.6596, 0.7076], ["O", 0.2774, 0.7232, 0.984], ["O", 0.6582, 0.6051, 0.0827], ["O", 0.0825, 0.4071, 0.5371], ["O", 0.3499, 0.9118, 0.3104], ["O", 0.9575, 0.4016, 0.298], ["Ge", 0.9941, 0.8717, 0.8469], ["O", 0.0468, 0.8428, 0.7199], ["Ge", 0.3834, 0.0323, 0.8959], ["O", 0.9648, 0.9164, 0.5093], ["O", 0.6912, 0.6665, 0.841], ["O", 0.3787, 0.9853, 0.6214], ["O", 0.4476, 0.4243, 0.6999], ["O", 0.5789, 0.2608, 0.3086], ["Hf", 0.2669, 0.0936, 0.6667], ["O", 0.0968, 0.5693, 0.3851], ["O", 0.5166, 0.8684, 0.1152], ["O", 0.36, 0.2317, 0.4076], ["O", 0.4025, 0.1365, 0.9866], ["O", 0.3265, 0.3506, 0.8872], ["Ge", 0.2344, 0.828, 0.8933], ["O", 0.9283, 0.996, 0.8696], ["Ge", 0.4172, 0.2046, 0.1108], ["O", 0.5283, 0.0758, 0.4394], ["Hf", 0.3443, 0.4319, 0.1998], ["O", 0.1251, 0.99, 0.3464], ["O", 0.5585, 0.4873, 0.9247], ["O", 0.5459, 0.362, 0.4968], ["Ge", 0.4901, 0.9338, 0.6956], ["Ge", 0.8375, 0.4762, 0.3421], ["O", 0.4305, 0.6912, 0.3837], ["Ge", 0.0226, 0.4693, 0.0178], ["Ge", 0.021, 0.541, 0.5115], ["O", 0.909, 0.7624, 0.8911], ["O", 0.552, 0.2767, 0.8566], ["O", 0.063, 0.6554, 0.5849], ["O", 0.312, 0.5168, 0.057], ["Ge", 0.4772, 0.1714, 0.3472], ["O", 0.263, 0.569, 0.2627], ["O", 0.8266, 0.7572, 0.109], ["Ge", 0.0859, 0.4609, 0.2848], ["Ge", 0.0653, 0.015, 0.4749], ["O", 0.1942, 0.3689, 0.3116], ["O", 0.6408, 0.5359, 0.4105], ["O", 0.8833, 0.3378, 0.6332], ["Ge", 0.8456, 0.957, 0.5848], ["Ge", 0.7338, 0.6729, 0.1858], ["O", 0.9066, 0.5544, 0.0051], ["Ge", 0.8161, 0.4452, 0.6988], ["O", 0.3109, 0.4799, 0.4837], ["O", 0.1281, 0.4813, 0.9202], ["Ge", 0.9266, 0.6978, 0.0222], ["O", 0.4943, 0.7076, 0.9369], ["O", 0.1941, 0.229, 0.585], ["O", 0.3814, 0.1993, 0.719], ["O", 0.5027, 0.9997, 0.8247], ["Hf", 0.4774, 0.8191, 0.269], ["Ge", 0.4255, 0.7857, 0.037], ["O", 0.8357, 0.1938, 0.8667], ["O", 0.7584, 0.9817, 0.4712], ["O", 0.26, 0.0353, 0.8213], ["O", 0.5017, 0.3228, 0.0834], ["O", 0.0986, 0.4996, 0.1434], ["Ge", 0.5956, 0.3988, 0.3596], ["Ge", 0.8381, 0.3197, 0.9344], ["O", 0.6987, 0.7124, 0.5721], ["O", 0.1978, 0.7858, 0.4415], ["O", 0.7226, 0.3247, 0.0209], ["O", 0.286, 0.6776, 0.5891], ["O", 0.3497, 0.902, 0.9614], ["Ge", 0.6149, 0.973, 0.4843], ["O", 0.0112, 0.1476, 0.4761], ["Ge", 0.9206, 0.1119, 0.7863], ["Ge", 0.2747, 0.4811, 0.9203], ["O", 0.4788, 0.4504, 0.2804], ["Ge", 0.5902, 0.3543, 0.973], ["O", 0.8821, 0.5268, 0.473], ["Ge", 0.2127, 0.8768, 0.3269], ["O", 0.4484, 0.111, 0.2158], ["O", 0.3183, 0.5716, 0.8207], ["O", 0.9622, 0.3381, 0.0084], ["O", 0.8648, 0.0847, 0.6539], ["Hf", 0.2087, 0.6648, 0.1291], ["O", 0.815, 0.4247, 0.8411], ["O", 0.8267, 0.8599, 0.6881], ["Hf", 0.7784, 0.705, 0.7095], ["O", 0.3794, 0.7216, 0.1614], ["O", 0.2606, 0.7892, 0.7574], ["O", 0.7395, 0.3763, 0.3248], ["O", 0.8768, 0.5756, 0.6883], ["O", 0.0428, 0.1768, 0.7413], ["O", 0.8305, 0.5896, 0.2529], ["O", 0.1717, 0.7923, 0.2203], ["Ge", 0.428, 0.3126, 0.79], ["O", 0.6778, 0.4683, 0.6673], ["O", 0.3041, 0.2813, 0.1506], ["Ge", 0.5509, 0.4565, 0.6025], ["O", 0.5631, 0.8549, 0.4206], ["O", 0.4856, 0.7917, 0.7094], ["O", 0.503, 0.5955, 0.587], ["Hf", 0.2848, 0.6286, 0.422], ["O", 0.1643, 0.9802, 0.578], ["O", 0.111, 0.8843, 0.9336], ["Hf", 0.0198, 0.2557, 0.5967], ["O", 0.0642, 0.6965, 0.0553]]}, "structure_after_r2scan": {"lattice_angstrom": [[11.684, 0.305, -0.031], [0.305, 12.325, 0.201], [-0.031, 0.201, 11.9]], "sites_fractional": [["Ge", 0.6195, 0.6158, 0.9428], ["O", 0.6105, 0.9901, 0.6066], ["O", 0.6477, 0.6945, 0.2948], ["Hf", 0.3291, 0.3319, 0.4892], ["Hf", 0.5922, 0.6667, 0.4747], ["Hf", 0.1315, 0.8084, 0.6028], ["Hf", 0.3773, 0.6845, 0.7151], ["O", 0.2926, 0.7494, 0.9762], ["O", 0.6521, 0.5952, 0.0854], ["O", 0.066, 0.4339, 0.5782], ["O", 0.3522, 0.913, 0.306], ["O", 0.9731, 0.3873, 0.3537], ["Ge", 0.9924, 0.8812, 0.8559], ["O", 0.0386, 0.8844, 0.7196], ["Ge", 0.3874, 0.055, 0.8779], ["O", 0.9827, 0.918, 0.5061], ["O", 0.7199, 0.6532, 0.8446], ["O", 0.3767, 0.0157, 0.6162], ["O", 0.4111, 0.3827, 0.6671], ["O", 0.6049, 0.2364, 0.3281], ["Hf", 0.2396, 0.0974, 0.6657], ["O", 0.0902, 0.5743, 0.412], ["O", 0.5427, 0.8595, 0.1189], ["O", 0.377, 0.2023, 0.4032], ["O", 0.3663, 0.1461, 0.9807], ["O", 0.3232, 0.3589, 0.8944], ["Ge", 0.2448, 0.8681, 0.8883], ["O", 0.919, 0.005, 0.8734], ["Ge", 0.3982, 0.222, 0.0932], ["O", 0.5507, 0.0207, 0.3569], ["Hf", 0.3256, 0.4363, 0.205], ["O", 0.1203, 0.0052, 0.3271], ["O", 0.5615, 0.4911, 0.9133], ["O", 0.514, 0.3386, 0.4999], ["Ge", 0.493, 0.948, 0.683], ["Ge", 0.8434, 0.4702, 0.3494], ["O", 0.4296, 0.6963, 0.3932], ["Ge", 0.0245, 0.46, 0.0382], ["Ge", 0.9907, 0.5585, 0.5436], ["O", 0.9187, 0.7602, 0.8847], ["O", 0.55, 0.2784, 0.8517], ["O", 0.0113, 0.6896, 0.5992], ["O", 0.3084, 0.5304, 0.0583], ["Ge", 0.492, 0.1519, 0.3252], ["O", 0.2539, 0.5845, 0.2647], ["O", 0.821, 0.7463, 0.1057], ["Ge", 0.0947, 0.4607, 0.3211], ["Ge", 0.0641, 0.0302, 0.4583], ["O", 0.2211, 0.3785, 0.3458], ["O", 0.6035, 0.5044, 0.4543], ["O", 0.8722, 0.3201, 0.6271], ["Ge", 0.8547, 0.9519, 0.5835], ["Ge", 0.7379, 0.6543, 0.1851], ["O", 0.9053, 0.5493, 0.0065], ["Ge", 0.8028, 0.426, 0.6961], ["O", 0.3354, 0.4932, 0.4857], ["O", 0.1215, 0.4791, 0.9284], ["Ge", 0.9275, 0.6882, 0.0194], ["O", 0.5086, 0.7176, 0.9256], ["O", 0.2143, 0.246, 0.5818], ["O", 0.3613, 0.1767, 0.7649], ["O", 0.5132, 0.0043, 0.8156], ["Hf", 0.4893, 0.8206, 0.2749], ["Ge", 0.4421, 0.797, 0.0324], ["O", 0.8518, 0.2071, 0.8496], ["O", 0.7752, 0.9693, 0.4576], ["O", 0.2506, 0.0143, 0.8216], ["O", 0.4924, 0.3301, 0.0742], ["O", 0.0986, 0.4663, 0.1697], ["Ge", 0.5894, 0.375, 0.3676], ["Ge", 0.8457, 0.3173, 0.9361], ["O", 0.7036, 0.6883, 0.5927], ["O", 0.1861, 0.7985, 0.4333], ["O", 0.7224, 0.3145, 0.0188], ["O", 0.2585, 0.6824, 0.5952], ["O", 0.3707, 0.9213, 0.9613], ["Ge", 0.629, 0.9583, 0.4669], ["O", 0.0137, 0.1627, 0.4665], ["Ge", 0.9262, 0.1112, 0.7727], ["Ge", 0.2703, 0.4897, 0.9227], ["O", 0.4701, 0.4243, 0.2843], ["Ge", 0.5882, 0.3574, 0.9655], ["O", 0.859, 0.5493, 0.4666], ["Ge", 0.2088, 0.8871, 0.3151], ["O", 0.4518, 0.1241, 0.1886], ["O", 0.3184, 0.5753, 0.819], ["O", 0.9656, 0.3325, 0.0216], ["O", 0.8594, 0.0778, 0.6471], ["Hf", 0.224, 0.6873, 0.1232], ["O", 0.8167, 0.4252, 0.8416], ["O", 0.8191, 0.8542, 0.6812], ["Hf", 0.8109, 0.6965, 0.7139], ["O", 0.3955, 0.7291, 0.1617], ["O", 0.2505, 0.8071, 0.7539], ["O", 0.7346, 0.3859, 0.3282], ["O", 0.8832, 0.5452, 0.6747], ["O", 0.0564, 0.1643, 0.7161], ["O", 0.8477, 0.5617, 0.2344], ["O", 0.1688, 0.8155, 0.2018], ["Ge", 0.4137, 0.3041, 0.7925], ["O", 0.6556, 0.4284, 0.6746], ["O", 0.2823, 0.2987, 0.1408], ["Ge", 0.5321, 0.4532, 0.5909], ["O", 0.58, 0.8319, 0.4346], ["O", 0.4809, 0.8086, 0.6871], ["O", 0.492, 0.5945, 0.6156], ["Hf", 0.279, 0.6342, 0.4284], ["O", 0.1677, 0.9906, 0.5636], ["O", 0.1088, 0.8838, 0.9475], ["Hf", 0.0286, 0.277, 0.5794], ["O", 0.068, 0.6776, 0.0621]]}, "run_times": ["r²SCAN and HSE06 on the channel's crystal in our DFT code (4 atoms): 11 s on 16 vCPUs (Intel Xeon).", "melt, quench and vibrations of the glass with PET-MAD, 6 runs (111 atoms): 2,242 to 2,909 s each on 4 vCPUs (AMD EPYC).", "r²SCAN relaxation of the glass in our DFT code, 6 runs (111 atoms): 162 to 898 s each on 16 vCPUs (AMD EPYC).", "levels of the glass in our DFT code, once with HSE06 and twice with dielectric-dependent PBE0, 6 runs (111 atoms): 508 to 974 s each on 16 vCPUs (AMD EPYC).", "melt and quench of the insulator on the channel with PET-MAD, 10 runs (297 atoms): 1,181 to 2,444 s each on 16 vCPUs (AMD EPYC, Intel Xeon).", "r²SCAN relaxation of the stack in our DFT code, 10 runs (387 atoms): 442 to 1,421 s each on 16 vCPUs (AMD EPYC, Intel Xeon)."]}